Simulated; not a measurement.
{"formula": "Au4Ga2Sn5", "space_group": "C2/m", "property": "orbital make-up of the electronic states", "method": {"name": "r²SCAN, with Löwdin's projections of the states", "program": "our DFT code", "known_error": "In our tests on 61 crystals, our DFT code and VASP agreed within 0.05 eV on a centre and 1 point on a share nine times in ten, but another choice of orbitals often changes a share by 10 to 60% of itself, and typically moves a centre by 0.1 eV, or by 0.3 for an early metal's d and 0.7 for a metal's p."}, "notes": ["Our DFT code projects the states on free atoms' orbitals, made orthogonal by Löwdin's method, and our own script averages over energy, so counts and shares are approximate.", "A shell's centre is the mean energy of the middle 80% of its filled states, over all its element's atoms, and its marks are the means around their 10% and 90% points. Its count includes its share of the bonds, so a formally empty shell has one too.", "Energies are from the Fermi level, and states are counted down to −12 eV, or −17 for Ga 4s, Ga 4p, Sn 5s and Sn 5p. A shell may have gaps between its marks, so its centre is a mean and needn't be a level. Weight in a distant band can pull a mark far out, and the centre too.", "Densities of states are of both spins, and are converged to about 5%, except beside narrow peaks and in dips. Those at the Fermi level are averaged over about 0.1 eV, so beside a steep edge they take in its tail.", "The rest of the states lies in shells that aren't named, such as most elements' outer s, or in no orbital, as between the atoms. Most metals' empty p shells aren't projected on, so their neighbours' counts and shares take in part of that weight.", "These states are calculated without spin–orbit coupling, which would split Au 5d and Sn 5p.", "The remaining notes are on the crystal's structure and ground state.", "r²SCAN puts grey tin, the reference for Sn, about 0.1 eV per atom too far below white tin, the metal (against the real difference in Mehl et al., arXiv:2010.07168). So a metal's formation energy can be about 0.1 eV too high for each Sn atom, as our fit to measured intermetallics also finds, with a wide scatter. That changes its energy above the hull only where elemental Sn is a competing phase."], "values": {"filled_shells": {"Au 5d": {"electrons_per_atom": 9.6, "centre_eV": -5.19, "lower_mark_eV": -6.4, "upper_mark_eV": -3.9}, "Ga 4s": {"electrons_per_atom": 1.4, "centre_eV": -6.1, "lower_mark_eV": -9.5, "upper_mark_eV": -1.1}, "Ga 4p": {"electrons_per_atom": 2.0, "centre_eV": -4.18, "lower_mark_eV": -8.7, "upper_mark_eV": -0.6}, "Sn 5s": {"electrons_per_atom": 1.7, "centre_eV": -6.77, "lower_mark_eV": -9.8, "upper_mark_eV": -1.8}, "Sn 5p": {"electrons_per_atom": 2.4, "centre_eV": -3.38, "lower_mark_eV": -7.7, "upper_mark_eV": -0.5}}, "states_at_the_fermi_level_per_eV_per_atom": 0.4, "mean_states_per_eV_per_atom_in_ranges_from_the_fermi_level": {"−1.5 to 0 eV": 0.42, "−0.3 to 0 eV": 0.42, "0 to 0.3 eV": 0.4, "0 to 1.5 eV": 0.4}, "shares_at_the_fermi_level_percent": {"Sn 5p": 52, "Ga 4p": 16, "Sn 5s": 9, "Au 5d": 8, "Ga 4s": 5, "the rest": 10}, "states_at_the_fermi_level_per_eV_per_atom_of_its_element": {"Au 5d": 0.087, "Ga 4s": 0.11, "Ga 4p": 0.35, "Sn 5s": 0.08, "Sn 5p": 0.46}}, "structure": {"cell": {"a": 15.705, "b": 3.935, "c": 10.029, "beta": 126.86}, "sites": [["Au", "4i", 0.168, 0, 0.7547], ["Au", "4i", 0.4002, 0, 0.6837], ["Ga", "4i", 0.0421, 0, 0.4156], ["Sn", "2a", 0, 0, 0], ["Sn", "4i", 0.2426, 0, 0.3332], ["Sn", "4i", 0.37, 0, 0.0791]], "relaxed_in": "r²SCAN", "starting_structure": "a calculated one from the Alexandria database"}, "ground_state": {"method": "r²SCAN", "program": "our DFT code", "energy_above_hull_meV_per_atom": 77, "magnetic_order": "none"}, "notes_on_the_results": {"notes": ["Within 1.5 eV of the Fermi level the density of states, per eV and atom and averaged over about 0.1 eV, is highest (0.44) at −0.30 eV. Within 1.5 eV of the Fermi level it is lowest (0.36) at +0.50 eV.", "The remaining notes are on the crystal's structure and ground state.", "The crystal's relaxation began in space group P-1 with 11 atoms in the primitive cell, and ended within 0.03 Å of the higher symmetry of space group C2/m."]}, "run_times": {"this_property": ["Our DFT code, r²SCAN single point with density of states (11 atoms, 250 k-points, 1,296-point k-mesh for the density of states): 92 s on 16 vCPUs (AMD EPYC)."]}}